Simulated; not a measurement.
{"formula": "MgPd4Te", "space_group": "Amm2", "property": "electric field gradients and quadrupole couplings", "method": {"name": "r²SCAN", "program": "our DFT code", "known_error": "In our tests on 74 crystals, 83 quadrupole couplings of various elements lay typically 10% from the measured ones, and within 25% four times in five, though small ones can be far off."}, "notes": ["The gradients are for atoms at rest. Vzz is the tensor's principal value of largest size. A coupling is the size of eQVzz/h, for the isotope's tabulated quadrupole moment Q (Stone, IAEA, INDC(NDS)-0833, 2021). A site's number counts its element's sites in the structure's order.", "Spin–orbit coupling is left out, which can move the gradients at and beside Te. In our tests it moved some heavy elements' by next to nothing, and Bi's in Bi₂Se₃ by over half."], "caution": "Some of these results are doubtful; see the notes after them.", "structure": {"cell": {"a": 4.706, "b": 8.64, "c": 4.842}, "sites": [["Mg", "2a", 0, 0, 0], ["Pd", "4d", 0, 0.1646, 0.482], ["Pd", "4e", 0.5, 0.1639, 0.1153], ["Te", "2b", 0.5, 0, 0.5943]], "relaxed_in": "r²SCAN", "starting_structure": "a calculated one from the Alexandria database"}, "values": {"sites": {"Mg": {"Vzz_1e21_V_per_m2": -0.63, "asymmetry": 0.35, "Vzz_axis": "along b (towards a neighbouring Pd)", "isotope": "25Mg", "quadrupole_coupling_size_MHz": 3.05, "highest_NQR_line_MHz": 0.894}, "Pd1": {"Vzz_1e21_V_per_m2": -2.03, "asymmetry": 0.0, "isotope": "105Pd", "quadrupole_coupling_size_MHz": 32.3, "highest_NQR_line_MHz": 9.7}, "Pd2": {"Vzz_1e21_V_per_m2": 1.73, "asymmetry": 0.48, "isotope": "105Pd", "quadrupole_coupling_size_MHz": 27.6, "highest_NQR_line_MHz": 7.96}, "Te": {"Vzz_1e21_V_per_m2": 7.78, "asymmetry": 0.24}}}, "ground_state": {"method": "r²SCAN", "program": "our DFT code", "energy_above_hull_meV_per_atom": 85, "magnetic_order": "none"}, "notes_on_the_results": {"notes": ["The gradient at Pd1 and Pd2 is what is left of large parts that cancel. In our repeats of gradients over 0.3 × 10²¹ V/m² that passed our other checks, our DFT code's and VASP's sizes differed by over a quarter at 3 of 36 sites of Pd and 12 of 55 of Pt.", "At Pd1, Pd2 and Te, a coarser mesh of k-points may change the gradient by up to a quarter, or by 0.04 × 10²¹ V/m² where it is small."]}, "run_times": {"this_property": ["Our DFT code, r²SCAN single point with electric field gradients (6 atoms, 4,000 k-points): 28 s on 16 vCPUs (AMD EPYC).", "Our DFT code, r²SCAN single point with electric field gradients (6 atoms, 1,890 k-points): 58 s on 4 vCPUs (AMD EPYC).", "Together these used 11 vCPU-minutes."]}}